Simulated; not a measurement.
{"formula": "RbBiCo2Cl8", "space_group": "R-3", "property": "electric field gradients and quadrupole couplings", "method": {"name": "r²SCAN+U+rVV10 (U = 2.3 eV on Co)", "program": "dft", "known_error": "In our tests on 74 crystals, none a known magnet or with a U, 83 quadrupole couplings lay typically 10% from the measured ones, but small ones can be far off, and in four salts with nearly degenerate d orbitals Fe's Mössbauer splittings were mostly 1.6 to 3 times too large."}, "notes": ["The gradients are for atoms at rest. Vzz is the tensor's principal value of largest size. A coupling is the size of eQVzz/h, for the isotope's tabulated quadrupole moment Q (Stone, IAEA, INDC(NDS)-0833, 2021, and for Bi arXiv:2503.19488). A site's number counts its element's sites in the structure's order. The gradients are calculated with harder PAW data than usual, which can change the gradients at elements other than Bi by about a tenth.", "Spin–orbit coupling is left out, which can move the gradients at and beside Bi. In our tests it moved some heavy elements' by next to nothing, and Bi's in Bi₂Se₃ by over half.", "The gradients are those of the magnetic state, whose order, uneven filling of the orbitals or slight distortion can give a site a gradient or an asymmetry that the structure's symmetry forbids. Where it makes a site's atoms differ, the largest is given. An NQR line leaves out the hyperfine field of that order, which would split it.", "The remaining notes are on the crystal's structure and ground state.", "In our tests on five chlorides and bromides, the gap in r²SCAN with a U was up to 1.5 eV too narrow.", "With spin–orbit coupling a gap in r²SCAN+U+rVV10 is usually too narrow, so it needn't be nearer the real one than the gap without.", "r²SCAN+U+rVV10 can choose the wrong magnetic order, or give one to a crystal that really has none."], "caution": "The crystal's structure or ground state is in some doubt; see the notes after the results.", "structure": {"cell": {"a": 6.391, "c": 27.265}, "sites": [["Rb", "3a", 0, 0, 0], ["Bi", "3b", 0, 0, 0.5], ["Co", "6c", 0, 0, 0.2523], ["Cl", "6c", 0, 0, 0.333], ["Cl", "18f", 0.0162, 0.3564, 0.5574]], "relaxed_in": "r²SCAN+U+rVV10 (U = 2.3 eV on Co)", "starting_structure": "a calculated one from the Alexandria database"}, "values": {"sites": {"Rb": {"Vzz_1e21_V_per_m2": 1.29, "asymmetry": 0.0, "isotope": "87Rb", "quadrupole_coupling_size_MHz": 4.15, "highest_NQR_line_MHz": 2.08}, "Bi": {"Vzz_1e21_V_per_m2": -1.3, "asymmetry": 0.0, "Vzz_axis": "along c", "isotope": "209Bi", "quadrupole_coupling_size_MHz": 13.3, "highest_NQR_line_MHz": 2.22}, "Co": {"Vzz_1e21_V_per_m2": 1.16, "asymmetry": 0.0, "isotope": "59Co", "quadrupole_coupling_size_MHz": 11.8, "highest_NQR_line_MHz": 2.53}, "Cl1": {"Vzz_1e21_V_per_m2": 10.1, "asymmetry": 0.0, "isotope": "35Cl", "quadrupole_coupling_size_MHz": 20.0, "highest_NQR_line_MHz": 9.98}, "Cl2": {"Vzz_1e21_V_per_m2": 11.1, "asymmetry": 0.78, "isotope": "35Cl", "quadrupole_coupling_size_MHz": 22.0, "highest_NQR_line_MHz": 12.1}}}, "ground_state": {"method": "r²SCAN+U+rVV10", "program": "dft", "energy_above_hull_meV_per_atom": 64, "magnetic_order": "antiferromagnetic"}, "notes_on_the_results": {"notes": ["By Löwdin's projections, Bi's p orbital along the axis of Vzz holds 0.60 electrons, and the two across it 0.59 each on average. These counts move charge from anions to cations, so they compare only between sites with like neighbours, and to about 0.03 electron. In our tests an imbalance of under 0.2 electron followed the gradient poorly.", "The remaining notes are on the crystal's structure and ground state.", "The electrons with a U may settle in several states, and this is the lowest that a search found in this cell."]}, "run_times": {"this_property": ["r²SCAN+U+rVV10 single point with electric field gradients (12 atoms, 196 k-points, spin-polarised, 800 eV cutoff): 2.0 min on 16 vCPUs (Intel Xeon).", "r²SCAN+U+rVV10 single point (12 atoms, 196 k-points, spin-polarised): 45 s on 16 vCPUs (Intel Xeon).", "Together these used 43 vCPU-minutes."]}}